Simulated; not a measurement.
{"film": "amorphous In–Ga oxide (In:Ga = 1:2)", "defect": "an oxygen vacancy", "method": "Plane-wave PAW DFT in VASP 6.6.1, with the potentials In_d, Ga_d_GW, Zn, O and H, at 450 eV, in a periodic amorphous cell of about 72 metal atoms, made self-consistent at the one k-point (¼, ¼, ¼). Each run begins with a rough one in PBEsol, which in a charged cell gives a BRMIX warning, as it starts from neutral atoms. Every run is a single point at a structure that r²SCAN relaxed in our DFT code, in a cell that a learned potential had quenched. A defect's structure is a minimum from a search about one site. It needn't be the lowest there, nor its charge the stable one. The cell has one defect for about 100 O, and a uniform background cancels any charge. Its O are matched to the perfect film's by the least movement, which also names any vacant site, and a distance from the defect is from the nearest of that site and its H. r²SCAN and LAK are meta-GGAs, and HSE06 is a screened hybrid. A quadrupole coupling, as NMR sees it, is C_Q = eQV_zz/h, where V_zz is the largest principal value in size of the electric field gradient at the nucleus, with the atoms at rest and no spin. η is that tensor's asymmetry, from 0 to 1, and near 1 the sign of C_Q means little. Q is 2.85783 for ²H, −25.58 for ¹⁷O, 772 for ¹¹⁵In, 107 for ⁷¹Ga and 122 for ⁶⁷Zn, in mb (Pyykkö, Mol. Phys. 116, 1328, 2018), the last good to 8%. The cores are frozen, so their polarisation is left out. The atoms described are any H, any hydroxyl's O, the nearest metal to any H on metal and, where electrons are trapped, the nearby metal or pair of metals whose spheres gain most s electrons in r²SCAN. Beside an H, those must also match the metals that hold the electrons in our DFT code. If that leaves no O or no metal, the most changed one is added, which is that within 4 Å whose 1s level the defect moves most, up or down. In, Ga and Zn count as bonded to O within 2.65, 2.35 and 2.5 Å, and to H within 2.45, 2.2 and 2.25, and H to O within 1.3.", "film's_making": "The film is modelled by 8 cubic, periodic and stoichiometric cells of 180 atoms, with no surface and no hydrogen of their own. A learned potential cooled each from a melt, at 10 K/ps from 1,900 to 700 K, at no pressure. r²SCAN relaxed the cells to zero pressure, though a cube keeps a shear stress of about 1 GPa, and aged them: it put a vacancy (neutral, and +2) or a proton at each O, or a hydride beside each metal atom, relaxed, undid that and relaxed again, and kept any form that was over 0.04 eV lower with no O–O or metal–metal bond. A wider search can still find lower ones. A sputtered or ALD film isn't made so, and its structure may differ.", "known_errors": "Against PySCF's r²SCAN with all electrons in 11 small molecules, the gradients at In, Ga and Zn were on average 10 to 12% too small with the usual potentials, and 2 to 4% with semicore ones, which free the next s and p shells. With either they were about 4% too small at O, and 3% too large at H. In four cells of amorphous InGaZnO₄, semicore potentials raised In's by 10%, Ga's by 9% and Zn's by 4%. No value here is corrected for that. In five defects' cells with the usual potentials, a cutoff of 600 eV or four k-points moved an element's in r²SCAN by under 1% on average. No larger cell was tried, and no second code has repeated a film.", "lab_check": "Against seven measured couplings of Zn, Ga and O in crystalline oxides and hydroxides, r²SCAN's median miss was 20%, which misses our bar of 15%, LAK's 20% and HSE06's 18%. r²SCAN's were 20 to 26% too small at three Ga, 43% at the one Zn, and up to 17% too large at three O. With semicore potentials, which we tried afterwards, its median miss was 18%. We found none at In or H, or in a film.", "series": "Quadrupole couplings: oxygen vacancies in amorphous In–Ga oxide (In:Ga = 1:2)", "cell": {"name": "cell 6, site 92", "atoms_with_no_defect": "In24 Ga48 O108", "side_Å": 13.07, "film's_density_g/cm³": 5.82}, "charge": "+2", "metals_about_the_vacant_site_in_the_perfect_film": "Ga2", "atoms_within_4_Å_of_the_defect_or_described_below,_by_their_numbers_in_this_cell,_xyz_in_Å": "the vacant site: 0.00 0.00 0.00; Ga 36: -1.75 0.50 1.15; O 143: 2.03 -1.18 1.06; O 121: 2.31 0.23 -1.26; Ga 25: 2.00 -1.63 -0.76; O 146: -2.60 0.95 -0.31; O 165: -0.83 1.72 2.13; Ga 32: 1.75 1.91 -1.23; O 116: 0.65 -1.79 -2.17; O 176: 0.36 1.74 -2.49; O 125: -1.57 -0.36 -2.65; O 118: -1.98 -0.81 2.34; O 115: 2.01 1.59 1.94; O 175: -2.72 -1.95 -0.32; In 19: -1.41 -2.47 -1.80; O 174: -0.51 -3.11 1.31; In 18: 0.94 -2.24 2.54; Ga 33: 0.68 1.33 3.19; In 17: -2.02 1.80 -2.31; In 12: 0.38 -0.17 -3.57; Ga 71: 3.11 0.12 1.87; O 88: 1.31 3.39 -0.24; O 94: 0.78 -0.48 3.65", "nuclei": [{"nucleus": "¹⁷O of atom 146", "is": "the most changed O within 4 Å", "neighbours_(and_how_many_O_each_metal_has)": "Ga at 1.75 Å (3 O), In at 2.15 Å (5 O), In at 2.26 Å (7 O)", "from_the_defect_Å": 2.79, "in_the_perfect_film": "Ga at 1.81 Å (4 O), In at 2.05 Å (5 O), In at 2.22 Å (7 O)", "moved_from_there_Å": 0.04, "in_the_perfect_film_in_r²SCAN": {"C_Q_MHz": 5.56, "η": 0.21}, "C_Q_MHz": {"r²SCAN": 6.84, "LAK": 6.57, "HSE06": 7.0}, "η": {"r²SCAN": 0.56, "LAK": 0.55, "HSE06": 0.56}}, {"nucleus": "⁷¹Ga of atom 36", "is": "the most changed metal within 4 Å", "neighbours": "O at 1.75, 1.79 and 1.82 Å; nearest metal Ga at 2.84 Å", "from_the_defect_Å": 2.15, "in_the_perfect_film": "O at 1.79, 1.81, 1.82 and 1.93 Å; nearest metal Ga at 2.98 Å", "moved_from_there_Å": 0.38, "in_the_perfect_film_in_r²SCAN": {"C_Q_MHz": 24.6, "η": 0.47}, "C_Q_MHz": {"r²SCAN": 62.0, "LAK": 62.0, "HSE06": 64.3}, "η": {"r²SCAN": 0.48, "LAK": 0.48, "HSE06": 0.49}}], "other_atoms_within_4_Å": {"columns": "the atom (and its neighbours), its distance from the defect in Å, C_Q in MHz in the perfect film in r²SCAN, the same here in r²SCAN, LAK and HSE06, and η here in r²SCAN", "rows": ["O 143 (InGa2) 2.58 4.83 5.36 4.95 5.60 0.64", "O 121 (Ga3) 2.64 3.13 5.06 4.81 5.19 0.53", "Ga 25 (5 O) 2.69 19.0 19.5 19.6 20.2 0.32", "O 165 (Ga3) 2.86 5.57 6.41 6.13 6.51 0.57", "Ga 32 (4 O) 2.87 19.9 34.7 34.7 35.8 0.94", "O 116 (In3Ga) 2.88 3.52 2.59 2.45 2.68 0.71", "O 176 (In2Ga2) 3.06 -2.95 2.90 2.80 2.90 0.46", "O 125 (In3Ga) 3.10 1.34 -1.86 -1.79 -1.95 0.65", "O 118 (InGa2) 3.17 5.19 5.06 4.77 5.26 0.40", "O 115 (InGa2) 3.21 5.19 5.59 5.21 5.80 0.22", "O 175 (In2Ga) 3.36 5.49 5.27 4.94 5.49 0.36", "In 19 (6 O, was 5 O) 3.37 344 225 223 236 0.77", "O 174 (In3) 3.41 4.50 4.72 4.33 5.04 0.22", "In 18 (5 O, was 6 O) 3.51 175 279 276 291 0.17", "Ga 33 (4 O) 3.52 -12.2 -15.5 -15.5 -16.1 0.44", "In 17 (7 O) 3.56 -69 -53 -52 -55 0.73", "In 12 (5 O) 3.59 -228 202 199 215 0.90", "Ga 71 (4 O) 3.63 21.2 21.2 21.1 21.6 0.52", "O 88 (InGa3) 3.64 -3.40 -4.32 -4.14 -4.43 0.35", "O 94 (In2Ga) 3.77 5.46 5.26 4.86 5.50 0.11"]}, "run_times": ["r²SCAN ground state, with core levels and field gradients, in VASP, 2 runs (179 to 180 atoms): 742 to 899 s each on 16 vCPUs (Intel Xeon).", "LAK ground state, with core levels and field gradients, in VASP (179 atoms): 903 s on 16 vCPUs (Intel Xeon).", "HSE06 ground state, with core levels and field gradients, in VASP (179 atoms): 2,965 s on 16 vCPUs (Intel Xeon)."]}